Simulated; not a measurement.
{"formula": "BaPdTeO6", "space_group": "P312", "property": "point defect", "of": {"defect": "Ho on Pd's site"}, "method": {"name": "r²SCAN supercell at one k-point, searched from several starting structures in PBEsol, corrected for its size, and set against HSE06's band edges, with the 4f electrons of Ho held in the core, as many as Ho³⁺ has", "program": "VASP 6.6.1, with our DFT code for the band edges and the permittivity, and pydefect 0.10.1 for the correction", "known_error": "This sort of defect wasn't checked systematically, but donors' levels deeper than 0.1 eV were 0.4 eV from measured ones on average, and anion vacancies' 0.6 eV; any level at which the 4f shell of Ho gains or loses an electron is missing, and so is any charge that needs one, and localised holes were up to 0.8 eV too deep; formation energies were 0.5 eV off for Schottky and Frenkel pairs, nearly all in halides, and a like calculation of neutral oxygen vacancies was 0.8 eV off."}, "notes": ["Charges from +1 to −1 were calculated, in a supercell of 72 atoms whose images lie 10.4 Å apart. There, at one mean-value k-point, away from Γ, VASP relaxed nine defect structures with PBEsol, and then, with r²SCAN, the best at each charge that the defect held. A relaxation stops, often at its first step in the second functional, once it is predicted to gain under 4 meV more in the first or 8 meV in the second, and that gain is counted. One that runs out of steps may have up to 50 meV left. The size correction (after Kumagai and Oba) uses a static permittivity of 7.7 to 11.4 by axis.", "The 4f electrons of Ho are held in the core, so any band edge, level or trapping that they would bring is left out.", "Only the nearest neighbours are listed, so longer bonds may be left out. In such a compound of Pd, HSE06's gap may be too wide as well as too narrow, and the levels' depths err with it. The edges' error also passes into the formation energies of charged states, and of those with a shallow or localised carrier.", "The remaining notes are on the crystal's structure and ground state.", "In our tests on compounds of Rh, Ir, Pd, Pt or Au with oxygen or a halogen, the gap in r²SCAN was typically 30 to 50% narrower than HSE06's, which may itself be too wide."], "caution": "Some of these results are doubtful; see the notes after them.", "structure": {"cell": {"a": 5.22, "c": 5.841}, "sites": [["Ba", "1a", 0, 0, 0], ["Pd", "1d", "1/3", "2/3", 0.5], ["Te", "1f", "2/3", "1/3", 0.5], ["O", "6l", 0.3798, 0.0095, 0.6873]], "relaxed_in": "r²SCAN", "starting_structure": "a calculated one from the Alexandria database"}, "values": {"host_band_gap_eV": 3.32, "stable_charges": [0, -1], "further_charges_may_be_stable": true, "transition_levels": [{"charges": "0/-1", "above_valence_band_eV": 1.03, "below_conduction_band_eV": 2.29, "kind": "hole localised at the defect"}], "formation_energy_with_fermi_level_at_valence_band_top_eV": {"0": 2.22, "-1": 3.24}, "formation_energy_with_fermi_level_in_mid_gap_eV": 1.58, "growth_for_these_energies": {"chemical_potentials_from_elements_at_0_K_eV": {"Ho": -9.17, "Pd": -0.43}, "in_equilibrium_with": ["solid BaTeO₄ from the Materials Project", "solid PdO from the Materials Project", "solid Ba₃Te₂O₉ from the Materials Project", "solid Ho₂TeO₆ from the Materials Project"]}, "unpaired_electrons_outside_4f_shells": {"0": 1, "-1": 0}}, "ground_state": {"method": "r²SCAN", "program": "our DFT code", "energy_above_hull_meV_per_atom": 0, "magnetic_order": "none"}, "notes_on_the_results": {"notes": ["Aligned by the mean electrostatic potential, HSE06's valence-band top lies 0.96 eV below r²SCAN's, and its conduction-band bottom 0.40 eV above r²SCAN's, whose gap is 1.97 eV with the supercell's settings. These values leave out spin–orbit coupling, which narrows the ground state's gap by 0.05 eV. Unless it is said below, a deep level stays put while those edges move, so its depth changes by that edge's shift.", "At the level (0/−1) the hole is localised on and around one Pd (one with 6 O neighbours). Its energy is taken from the orbital that it empties, in the distorted cell with that orbital filled, since r²SCAN would spread it out, and moves with the valence-band top from r²SCAN to HSE06. In our tests holes that spread this far over their neighbours came out 0.2 to 0.3 eV too deep in a cell of the usual size. It isn't known whether the defect can turn positive, since no starting structure put a second hole into the first one's distortion.", "At a charge of −1, it has 6 O at 2.20 Å, where Pd had 6 O at 2.01 Å. At a charge of 0 the defect has the localised hole. 34% of its orbital is on one Pd, with 42% in all on two O nearby. The Pd's 6 bonds to O, of 1.97 to 2.01 Å, shorten by between 0.00 and 0.06 Å.", "By these energies the crystal can't form from O₂ at 1000 K and 1 bar (−1.10 eV for O), so the growth that needs the least of that gas is taken, whether or not it is the best.", "The following capture's numbers are only for information, and aren't settled, since the carrier is loosely trapped, and in GaN such a one's emission came out 0.8 eV too low. At a charge of 0 the defect can capture an electron from the conduction-band bottom, which frees 2.29 eV. The atoms then move, by 2.4 amu^½ Å in mass-weighted distance, and give 0.66 eV to phonons, so the emission peaks at 1.63 eV. Of that relaxation, 0.27 eV is the correction for the cell's size, mostly for the ions' polarisation beyond it. The motion and its forces are only those within the cell. By the forces that set off that motion, the phonons' mean energy is 56 meV, and so the Huang–Rhys factor is 12. That makes the band 0.45 eV wide at half its height in the cold, and 0.51 eV at 300 K. The two states' parabolas cross 1.0 eV up, which is the classical barrier to capture without light. Any error in HSE06's gap passes into these energies.", "By this method a hole also traps itself in the perfect crystal, by 0.37 eV, so no more than the rest of its depth binds it to the defect.", "With the Fermi level at the valence-band top, the formation energy is 3.46 eV at a charge of +1. By these runs that charge is never stable, and in a larger cell the defect may not keep it.", "With the Fermi level less than 0.08 eV below the conduction-band bottom its energy is below zero, so it would form until it had pushed the Fermi level back."]}, "run_times": {"this_property": ["Our DFT code, r²SCAN single point (9 atoms, 81 k-points): 12 s on 4 vCPUs (Intel Xeon).", "Our DFT code, HSE06 single point with band energies (9 atoms, 81 k-points, bands at 1 k-point): 19 s on 16 vCPUs (AMD EPYC).", "Our DFT code, r²SCAN single point with band energies (9 atoms, 180 k-points, bands at 4 k-points): 16 s on 4 vCPUs (Intel Xeon).", "Our DFT code, r²SCAN DFPT Γ-point phonons, permittivity and Born charges with their ground state (9 atoms, 5×5×5 k-mesh, further k-points of its own for the field's response): 25 s on 16 vCPUs (AMD EPYC).", "pydefect, finite-size charge corrections, 12 runs: 2 to 3 s each on 4 vCPUs (Intel Xeon), summing to 25 s.", "Its runs, timed or not, include those on the perfect crystal, and any on an element, but not those behind its hull of competing phases."]}}